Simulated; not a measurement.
{"formula": "Mg3P2", "space_group": "Ia-3", "property": "point defect", "of": {"defect": "Si on P's site", "site": ["P", "8a", 0, 0, 0]}, "method": {"name": "DD-RSH-CAM supercell at one k-point, with the atoms held where r²SCAN left them after a search in PBEsol, and corrected for its size", "program": "VASP 6.6.1, with our DFT code for the band gap and the permittivities, and pydefect 0.10.1 for the correction", "known_error": "Four deep acceptors' levels were 0.4 to 1.2 eV deeper than measured."}, "notes": ["The remaining notes are on the crystal's structure and ground state.", "The gap in r²SCAN is typically 20 to 30% too narrow, by our tests."], "caution": "Some of these results are doubtful; see the notes after them.", "values": {"host_band_gap_eV": 2.57, "stable_charges": [3, 0, -1], "transition_levels": [{"charges": "+3/0", "above_valence_band_eV": 0.75, "below_conduction_band_eV": 1.83}, {"charges": "0/-1", "above_valence_band_eV": 1.09, "below_conduction_band_eV": 1.48}]}, "structure": {"cell": {"a": 12.011}, "sites": [["Mg", "48e", 0.1038, 0.1362, 0.6299], ["P", "8a", 0, 0, 0], ["P", "24d", 0.2737, 0, 0.25]], "relaxed_in": "r²SCAN", "starting_structure": "a measured one from the Crystallography Open Database"}, "ground_state": {"method": "r²SCAN", "program": "our DFT code", "energy_above_hull_meV_per_atom": 0, "magnetic_order": "none"}, "notes_on_the_results": {"notes": ["Charges from +3 to −1 were calculated, in a supercell of 80 atoms whose images lie 12.0 Å apart. There, at one mean-value k-point, away from Γ, VASP relaxed 19 defect structures with PBEsol, and then, with r²SCAN, the best at each charge that the defect held. A relaxation stops, often at its first step in the second functional, once it is predicted to gain under 4 meV more in the first or 8 meV in the second, and that gain is counted. One that runs out of steps may have up to 50 meV left. The size correction (after Kumagai and Oba) uses a static permittivity of 11.0. Of two sites it is on the one that is lowest at a charge of −1, by 0.05 eV in PBEsol. Its other charges were started only there, and on another site its levels may differ.", "VASP then ran DD-RSH-CAM on five of the defect's structures and on the perfect cell, with the atoms held. Those are the states that were stable in r²SCAN or might become so, and the hybrid hasn't tested any other charge. The valence-band top is the perfect cell's highest level, moved by r²SCAN's step from its k-point to the true top, and the gap of 2.6 eV is DD-RSH-CAM's by our DFT code. DD-RSH-CAM's share of exact exchange falls from 100% at short range to 16% at long range, which is the inverse of the crystal's electronic permittivity, and is half way between at 0.4 Å.", "As the Fermi level rises through the gap, the defect's charge goes from +3 to 0, then −1. (+3/0) lies 0.75 eV above the valence-band top and 1.83 eV below the conduction-band bottom. It takes more than one electron at once (negative U), and there the charge +2 lies 0.55 eV higher and +1 lies 0.15 eV higher. (0/−1) lies 1.09 eV above the valence-band top and 1.48 eV below the conduction-band bottom.", "Counting from the valence-band top, the study from r²SCAN's energies, in HSE06's gap of 2.2 eV, has (+3/+1) at 0.50 eV; (+1/0) at 0.51 eV; (0/−1) at 1.00 eV. That puts (+3/+1) 1.74 eV, (+1/0) 1.73 eV and (0/−1) 1.24 eV below HSE06's conduction-band bottom.", "At a charge of −1, it has 6 Mg at 2.58 Å, where P had 6 Mg at 2.58 Å. At a charge of 0, with one unpaired electron and 51% of the atoms' spin on one Si, it has 6 Mg at 2.65 Å, where P had 6 Mg at 2.58 Å. At a charge of +3, it has 2 P at 2.36 Å and 2 Mg at 2.81 to 2.84 Å, where P had 6 Mg at 2.58 Å (of which 4 Mg are now 3.71 to 5.03 Å away), and lies 2.4 Å off the site, and one Mg atom has moved 2.6 Å away from the defect's site.", "At a charge of +3 it has moved so far that it is really an interstitial beside a vacancy. Only the nearest neighbours are listed, so longer bonds may be left out."]}, "run_times": {"this_property": ["Our DFT code, r²SCAN DFPT permittivity and Born charges with their ground state (40 atoms, 3×3×3 k-mesh, further k-points of its own for the field's response): 58 s on 16 vCPUs (AMD EPYC).", "Our DFT code, RPA@r²SCAN dielectric matrix at one q-point with its ground state (40 atoms, 1 k-point, 3,614 empty bands, 100 eV screening cutoff): 4.2 min on 16 vCPUs (AMD EPYC).", "Our DFT code, DD-RSH-CAM single point (40 atoms, 3×3×3 k-mesh): 1.9 min on 32 vCPUs (AMD EPYC).", "Our DFT code, r²SCAN single point (40 atoms, 3×3×3 k-mesh): 14 s on 4 vCPUs (AMD EPYC).", "Our DFT code, HSE06 single point (40 atoms, 3×3×3 k-mesh): 93 s on 32 vCPUs (AMD EPYC).", "Our DFT code, r²SCAN single point with band energies (40 atoms, 3×3×3 k-mesh, bands at 4 k-points): 8 s on 16 vCPUs (AMD EPYC).", "Our DFT code, r²SCAN DFPT Γ-point phonons, permittivity and Born charges with their ground state (40 atoms, 3×3×3 k-mesh, further k-points of its own for the field's response): 2.4 min on 16 vCPUs (AMD EPYC).", "pydefect, finite-size charge corrections, 26 runs: 2 to 3 s each on 4 vCPUs, summing to 61 s.", "Its runs, timed or not, include those on the perfect crystal, and the semilocal search for the defect's structures."]}}